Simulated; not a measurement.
{"formula": "Cs2NaInI6", "space_group": "Fm-3m", "property": "Bader charges", "method": {"name": "r²SCAN+rVV10, with Bader's analysis of the density", "program": "our DFT code", "known_error": "In our tests on over 100 crystals, our DFT code's and VASP's mean charges of an element differed by 0.01 e in the median, and by about 0.3 e at most, in perchlorates, where our DFT code's match a calculation with all the electrons."}, "notes": ["A Bader charge is not an oxidation state: in a salt it's usually smaller, and in an alloy it also counts how the atoms share the space.", "Our own script averages the atoms' charges, and gives any maximum of the density on a bond between two like atoms of a non-metal or metalloid to those atoms.", "The values leave out spin–orbit coupling.", "The remaining notes are on the crystal's structure and ground state.", "The gap of a halide in r²SCAN+rVV10 is typically 25 to 35% too narrow, by our tests.", "With spin–orbit coupling a gap in r²SCAN+rVV10 is usually too narrow, so it needn't be nearer the real one than the gap without."], "structure": {"cell": {"a": 11.955}, "sites": [["Cs", "8c", 0.25, 0.25, 0.25], ["Na", "4a", 0, 0, 0], ["In", "4b", 0.5, 0.5, 0.5], ["I", "24e", 0.2572, 0, 0]], "relaxed_in": "r²SCAN+rVV10", "starting_structure": "a calculated one from the Alexandria database"}, "values": {"mean_charges_e": {"Cs": 0.86, "Na": 0.86, "In": 1.28, "I": -0.64}, "mean_basin_volumes_Å3": {"Cs": 43.2, "Na": 9.5, "In": 17.1, "I": 52.2}}, "ground_state": {"method": "r²SCAN+rVV10", "program": "our DFT code", "energy_above_hull_meV_per_atom": 26, "magnetic_order": "none"}, "run_times": {"this_property": ["Our DFT code, r²SCAN+rVV10 single point with Bader charges (10 atoms, 5×5×5 k-mesh): 29 s on 4 vCPUs (Intel Xeon)."]}}